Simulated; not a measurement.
{"formula": "Al2TiCl8", "space_group": "C2/c", "property": "refractive index and optical absorption", "method": {"name": "r²SCAN+U+rVV10 by independent particles, moved to HSE06's gap, without excitons, local fields, phonons or spin–orbit coupling", "program": "dft", "known_error": "We have no test on magnets, and in our tests on 54 other crystals with direct gaps over 1.2 eV, it missed the refractive index measured below the gap by 3% on average."}, "notes": ["In a magnet one shift for all transitions is crude, and those within an ion's own shell, which colour many such crystals, are missing. Local fields would lower the index and the absorption most for light polarised perpendicular to its chains.", "The onsets share the error of HSE06's gap. In our tests on 44 magnetic insulators of 3d metals, HSE06 missed the measured gap, mostly an edge of absorption, by 0.7 eV on average, and was usually too wide.", "Coordinates of k are in the reciprocal axes of the conventional cell.", "The remaining notes are on the crystal's structure and ground state.", "In our tests on five chlorides and bromides, the gap in r²SCAN with a U was up to 1.5 eV too narrow.", "r²SCAN+U+rVV10 can choose the wrong magnetic order, or give one to a crystal that really has none."], "caution": "Some of these results are doubtful; see the notes after them.", "structure": {"cell": {"a": 17.004, "b": 7.495, "c": 11.8, "beta": 131.48}, "sites": [["Al", "8f", 0.0924, 0.2427, 0.0364], ["Ti", "4e", 0, 0.4875, 0.25], ["Cl", "8f", 0.0663, 0.2611, 0.6825], ["Cl", "8f", 0.0893, 0.2418, 0.2176], ["Cl", "8f", 0.1592, 0.4891, 0.0347], ["Cl", "8f", 0.1697, 0.0133, 0.0525]], "relaxed_in": "r²SCAN+U+rVV10 (U = 1.4 eV on Ti)", "starting_structure": "a measured one from the Crystallography Open Database"}, "values": {"refractive_index_at_long_wavelengths": 1.71, "electronic_permittivity": 2.92, "refractive_index_at_589_nm": 1.73, "refractive_index_at_589_nm_by_polarisation": {"nearly perpendicular to the bc plane": 1.71, "along b": 1.74, "at 6° from c": 1.75}, "birefringence_at_long_wavelengths": 0.031, "birefringence_at_589_nm": 0.034, "abbe_number": 43, "onset_of_direct_absorption_at_1_per_μm_eV": 4.63, "onset_above_band_gap_eV": 1.56, "onset_of_direct_absorption_at_10_per_μm_eV": 6.74, "direct_absorption_at_589_nm_per_μm": 0, "efficiency_of_an_ideal_solar_cell_0.5_μm_thick_by_direct_absorption_percent": 0.1}, "ground_state": {"method": "r²SCAN+U+rVV10", "program": "dft", "energy_above_hull_meV_per_atom": 21, "magnetic_order": "antiferromagnetic"}, "notes_on_the_results": {"notes": ["Every transition is moved up by 0.68 eV, which makes the least direct gap 3.12 eV, as in HSE06. The band gap in HSE06 is 3.07 eV, and without phonons nothing is absorbed between the two.", "The transition across r²SCAN+U+rVV10's least direct gap, at a point near k = (0, 0.33, 0), is forbidden or nearly so: its Kane energy 2|p|²/m is under 0.01 eV. No transition at that point up to 3.0 eV higher has a mean Kane energy of 1 eV.", "Direct absorption that is under 1 per μm, but can still matter in a thick piece, begins at the least direct gap of 3.12 eV.", "Some polarisation reaches 1 per μm at 4.61 eV, but from 5.14 to 5.34 eV none does, and only at 5.52 eV do they all. The first polarisation lies at 16° from c and the last nearly perpendicular to the ab plane, 61° apart. In between, the strongest absorption falls back to 0.11 per μm, at 4.93 eV.", "Up to 10 eV, the mean ε₂, smoothed, has a peak of 0.35 at 5.7 eV.", "Sunlight (AM1.5G) offers 1.5 mA/cm² above the band gap of 3.07 eV, of which a film 500 nm thick on a mirror, with no reflection at its front, absorbs 0.0. With only the radiative loss of a perfect absorber with that gap, a film's efficiency would be 0.1%.", "A weaker band lies below the main absorption, and the onset at 1 per μm may be either's."]}, "run_times": {"this_property": ["HSE06 single point with band energies (22 atoms, 18 k-points, bands at 5 k-points, spin-polarised): 93 s on 32 vCPUs (AMD EPYC).", "r²SCAN+U+rVV10 single point with independent-particle optics, 2 runs (22 atoms, 75 k-points, spin-polarised): 1.9 min (1 k-point for the optics, 49 empty bands) and 20 min (112 empty bands) on 16 vCPUs (AMD EPYC).", "Together these used 6.6 vCPU-hours."]}}